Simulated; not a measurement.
{"formula": "C13H9N3O5", "space_group": "P2_1", "property": "band gap", "method": {"name": "HSE06, without phonons or spin–orbit coupling, but for the values that name the coupling", "program": "dft", "known_error": ""}, "notes": ["Coordinates of k are in the reciprocal axes of the conventional cell."], "structure": {"cell": {"a": 3.709, "b": 21.18, "c": 7.24, "beta": 89.81}, "sites": [["C", "2a", -0.0033, 0, 0.4594], ["C", "2a", 0.062, 0.9655, 0.7756], ["C", "2a", 0.112, 0.5203, 0.1631], ["C", "2a", 0.1157, 0.9557, 0.5866], ["C", "2a", 0.1784, 0.5534, 0.4753], ["C", "2a", 0.2075, 0.9229, 0.9222], ["C", "2a", 0.237, 0.5644, 0.2885], ["C", "2a", 0.228, 0.2163, 0.8261], ["C", "2a", 0.2862, 0.2752, 0.748], ["C", "2a", 0.3386, 0.2074, 0.007], ["C", "2a", 0.4429, 0.8153, 0.9779], ["C", "2a", 0.4476, 0.3252, 0.84], ["C", "2a", 0.4988, 0.7561, 0.8959], ["H", "2a", 0.041, 0.9932, 0.3129], ["H", "2a", 0.1482, 0.5276, 0.0164], ["H", "2a", 0.1013, 0.1794, 0.7461], ["H", "2a", 0.1998, 0.8483, 0.7433], ["H", "2a", 0.2618, 0.9149, 0.5363], ["H", "2a", 0.299, 0.1624, 0.075], ["H", "2a", 0.3774, 0.6064, 0.2436], ["H", "2a", 0.4104, 0.748, 0.7556], ["H", "2a", 0.4809, 0.3703, 0.7738], ["O", "2a", 0.0403, 0.747, 0.5087], ["O", "2a", 0.2008, 0.5957, 0.7691], ["O", "2a", 0.2652, 0.3338, 0.478], ["O", "2a", 0.261, 0.9431, 0.0785], ["O", "2a", 0.5164, 0.6408, 0.5545], ["N", "2a", 0.1637, 0.2858, 0.5602], ["N", "2a", 0.2819, 0.8623, 0.8704], ["N", "2a", 0.3072, 0.6001, 0.609]], "relaxed_in": "r²SCAN+rVV10", "starting_structure": "a measured one from the Crystallography Open Database"}, "values": {"band_gap_eV": 2.96, "gap_type": "indirect", "valence_top_at": "zone-boundary point k = (0.5, 0, 0)", "conduction_bottom_at": "Γ", "least_direct_gap_eV": 3.06, "least_direct_gap_at": "zone-boundary point k = (0.5, 0, 0)", "band_gap_with_spin_orbit_eV": 2.96}, "ground_state": {"method": "r²SCAN+rVV10", "program": "dft", "energy_above_hull_meV_per_atom": 422, "band_gap_eV": 2.19, "magnetic_order": "none"}, "notes_on_the_results": {"notes": ["Spin–orbit coupling doesn't change the gap in r²SCAN on this structure, and so is taken not to change HSE06's.", "The remaining notes are on the crystal's structure and ground state.", "Its volume ends 9% smaller than in the measured structure from which it began. The calculation leaves out thermal and zero-point expansion."]}, "run_times": {"this_property": ["HSE06 single point with band energies (60 atoms, 18 k-points, bands at 8 k-points): 87 s on 32 vCPUs (Intel Xeon).", "r²SCAN single point, 2 runs (60 atoms): 7 s (18 k-points) and 19 s (72 k-points) on 16 vCPUs (AMD EPYC).", "r²SCAN single point with band energies, 3 runs (60 atoms, 18 k-points): from 10 s (bands at 10 k-points) to 36 s (bands at 59 k-points) on 16 vCPUs, summing to 62 s.", "r²SCAN+SOC single point with band energies (60 atoms, 18 k-points, with a search for the band edges over many further k-points): 3.1 min on 16 vCPUs (Intel Xeon).", "Together these used 2.0 vCPU-hours.", "Of these, the runs added for a study of the band edges with spin–orbit coupling (methods run: r²SCAN, r²SCAN+SOC) used 74 vCPU-minutes.", "A calculation may also rest on runs that weren't added for it."]}}